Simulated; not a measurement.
{"title": "SiH₄(g) → SiH₃* + H*, at two neighbouring rebonded atoms at a step's foot (bare Si and bare Si) on Si(001)-2×1 with rebonded SB steps", "sort": "dissociative adsorption", "process": "epitaxy on Si from the vapour, or its doping, pretreatment or contamination", "equation": "SiH₄(g) → SiH₃* + H*", "surface": "Si(001)-2×1 with rebonded SB steps: a strip of the top layer, three dimers long, that repeats every eight surface spacings. The steps cross its dimer rows, and the lower terrace's first atoms are bonded to their edges. It is clean. The site is two neighbouring rebonded atoms at a step's foot (Si and Si), which are bare. In the equation, * marks a group on the surface.", "molecules": ["silane"], "series": [{"series": "dissociative adsorption, as the face changes (reaction: SiH₄(g) → SiH₃* + H*; crystal: Si; cover of the other sites: none)", "what_changes": "the face", "here": "(001)-2×1 with rebonded SB steps, at two neighbouring rebonded atoms at a step's foot (bare Si and bare Si)"}, {"series": "dissociative adsorption, as the reaction changes (crystal: Si; face: (001)-2×1 with rebonded SB steps; cover of the other sites: none; at two neighbouring rebonded atoms at a step's foot (bare Si and bare Si))", "what_changes": "the reaction", "here": "SiH₄(g) → SiH₃* + H*"}, {"series": "dissociative adsorption, as the cover of the other sites changes (reaction: SiH₄(g) → SiH₃* + H*; crystal: Si; face: (001)-2×1 with rebonded SB steps; at two neighbouring rebonded atoms at a step's foot (bare Si and bare Si))", "what_changes": "the cover of the other sites", "here": "none"}, {"series": "dissociative adsorption, as the site changes (reaction: SiH₄(g) → SiH₃* + H*; crystal: Si; face: (001)-2×1 with rebonded SB steps; cover of the other sites: none)", "what_changes": "the site", "here": "at two neighbouring rebonded atoms at a step's foot (bare Si and bare Si)"}], "method": {"slab": "The slab has 7 atomic layers, and was built at the bulk's r²SCAN+rVV10 lattice constants. Its lowest two layers are held, as is the underside's ending of H. The top's reconstruction and cover were chosen, and weren't tested against others. For this record DFT relaxed all but the 128 held atoms of the slab's 268 (Si₂₀₄H₆₄), in a periodic cell of 15.37 by 30.75 Å at 90° (4.73 nm²) that is 25 Å high.", "dft": "Plane-wave PAW DFT in our DFT code, with a cutoff of 510 eV (around which the plane waves fade out), the single k-point (0.25, 0.25), Gaussian smearing of 0.02 eV and a dipole correction. Each gas is one molecule in a box, at the same cutoff. Structures were converged on r²SCAN+rVV10's own forces, to 0.03 eV/Å unless a doubt says otherwise, by our optimiser, in which a learned potential only chooses the next point. Each energy is then a single point with a search for lower electronic states, magnetic ones included. The values in HSE06-D3(BJ), rev-vdW-DF2 and RPBE are such single points on r²SCAN+rVV10's structures, and not those methods' own minima or saddles. RPBE has no dispersion term, so can put a state that dispersion binds, as it does a large adsorbed molecule, far too high.", "search": "Paths were searched with the potential PET-MAD (PET-MAD-S 1.6, learned from r²SCAN without spin), with D3(BJ) added. From 2 choices of reacting atoms it relaxed 101 poses with the bonds half made, tried to climb from 9 of them to saddles, and drove the bonds from 10 other starts, and found 8 paths, repeats included. 2 of the lowest paths were then tried in DFT. The record gives one that runs downhill from the gas if there is one, and otherwise the lowest, preferring those without side reactions. Each saddle has a negative curvature in DFT, and was followed down on both sides. A lower path, or another reaction altogether, may exist. Any barrier between the gas and the path's start wasn't searched for in DFT.", "zero_point_terms": "They are harmonic, from the vibrations of 12 atoms at and around the reacting bonds, with all the others held. Each is for r²SCAN+rVV10's own states, and needn't suit a method whose value is between others.", "warnings": "The optimiser's points go through the program's interface for dynamics, which can warn of a trajectory's energy whenever the search jumps to an unrelated structure. A real change of electronic state at a given structure shows against its single point, and is then listed as a doubt."}, "known_errors": ["This sort of step missed our check against measurements. Against 3 measured activation energies of hydrides' and HCl's sticking on Si(001) and Ge(001), with zero-point terms added and the lowest of our mechanisms for each, r²SCAN+rVV10 was off by 0.33 eV on average (98% of their mean size), and too low in each. On the same structures the error was 0.26 eV (77%) in HSE06-D3(BJ), 0.21 eV (62%) in rev-vdW-DF2, 0.19 eV (57%) in RPBE. An apparent activation energy of sticking is only a rough measure of the saddle's energy from the gas.", "In 94 random steps of this kind, a second search with two to four times the tries found a path more than 0.1 eV lower, or one with no barrier, in 6, where barriers averaged 1.0 eV. Six slower ones hadn't ended, and neither search can find a mechanism that wasn't among its routes.", "On our structures, mostly of non-metals, VASP's single points repeated 133 of r²SCAN+rVV10's barriers to 0.008 eV on average (1% of their mean size), and 159 reaction energies to 0.012 eV (1%). A finer k-mesh moved such values by under 0.01 eV on average (under 1%), and by 0.17 eV at most.", "Energies are electronic ones, extrapolated to no smearing, with no zero-point, thermal or entropy terms and no spin–orbit coupling. They hold for this slab and coverage, and the slab's size wasn't varied for this case."], "doubts": ["Some of these results are doubtful; see the notes after them."], "reacting_bonds": {"site_and_mechanism": "SiH₃ goes to a surface Si atom and H to the other", "bonds_to_form": ["Si269–Si24", "H270–Si23"], "bonds_to_break": ["Si269–H270"]}, "outcome": "One saddle was found on the path.", "values": [{"quantity": "barrier", "definition": "The energy of the saddle less that of the path's start.", "eV": {"r²SCAN+rVV10": 0.15, "HSE06-D3(BJ)": 0.18, "rev-vdW-DF2": 0.18, "RPBE": 0.1}, "agreement": "The slab's 3 methods with dispersion span 0.03 eV, or 20% of r²SCAN+rVV10's value.", "zero_point_term_to_add_eV": {"r²SCAN+rVV10": -0.03}}, {"quantity": "saddle's energy from the gas", "definition": "The energy of the saddle less that of the reactants apart. It's negative where the saddle lies below the gas's level.", "eV": {"r²SCAN+rVV10": -0.29, "HSE06-D3(BJ)": -0.37, "rev-vdW-DF2": -0.23, "RPBE": 0.13}, "agreement": "The slab's 3 methods with dispersion agree on the sign, and span 0.14 eV, or 48% of r²SCAN+rVV10's value. RPBE, without dispersion, has the opposite sign to r²SCAN+rVV10.", "zero_point_term_to_add_eV": {"r²SCAN+rVV10": 0.0}}, {"quantity": "reverse barrier", "definition": "The energy of the saddle less that of the path's end.", "eV": {"r²SCAN+rVV10": 2.15, "HSE06-D3(BJ)": 2.12, "rev-vdW-DF2": 1.92, "RPBE": 1.93}, "agreement": "The slab's 3 methods with dispersion span 0.23 eV, or 11% of r²SCAN+rVV10's value.", "zero_point_term_to_add_eV": {"r²SCAN+rVV10": -0.07}}, {"quantity": "adsorption energy", "definition": "The energy of the path's start less that of the reactants apart. It's negative where the gas binds, before it reacts. Only places near the reacting sites were searched.", "eV": {"r²SCAN+rVV10": -0.44, "HSE06-D3(BJ)": -0.55, "rev-vdW-DF2": -0.41, "RPBE": 0.03}, "agreement": "The slab's 3 methods with dispersion agree on the sign, and span 0.14 eV, or 32% of r²SCAN+rVV10's value.", "zero_point_term_to_add_eV": {"r²SCAN+rVV10": 0.03}}, {"quantity": "reaction energy", "definition": "The energy of the path's end less that of the reactants apart. It's negative where the step releases energy. The product is the minimum in which this path ends, and may not be the lowest.", "eV": {"r²SCAN+rVV10": -2.44, "HSE06-D3(BJ)": -2.49, "rev-vdW-DF2": -2.14, "RPBE": -1.8}, "agreement": "The slab's 3 methods with dispersion agree on the sign, and span 0.35 eV, or 14% of r²SCAN+rVV10's value. RPBE, without dispersion, has the same sign as r²SCAN+rVV10.", "zero_point_term_to_add_eV": {"r²SCAN+rVV10": 0.07}}], "rate_constants": {"about": "log₁₀ of rates in s⁻¹ over one saddle at one site, by harmonic transition-state theory. Each takes its method's energies, and r²SCAN+rVV10's quantum vibrations of the atoms that the zero-point terms cover, with those under 50 cm⁻¹ raised to that. The spread is that of the methods with dispersion. It isn't the whole error, since tunnelling, other paths, anharmonic motion and the other atoms' entropy are left out. None is given where a barrier is too low for the theory, or from a molecule that the method binds by under 3kT. They haven't been checked against measurements, and aren't rates of growth or etching.", "tables": [{"of": "From the gas over the saddle. It's for a free site and an ideal gas at 1 Torr, and holds while adsorbed molecules mostly desorb again. None is given where they would mostly fill the site.", "rates": [{"celsius": 400, "log10_per_second": {"r²SCAN+rVV10": 4.7, "HSE06-D3(BJ)": null, "rev-vdW-DF2": 4.3, "RPBE": 1.6}}, {"celsius": 600, "log10_per_second": {"r²SCAN+rVV10": 4.4, "HSE06-D3(BJ)": null, "rev-vdW-DF2": 4.0, "RPBE": 2.0}}, {"celsius": 800, "log10_per_second": {"r²SCAN+rVV10": 4.2, "HSE06-D3(BJ)": 4.6, "rev-vdW-DF2": 3.9, "RPBE": 2.3}, "spread_in_decades": 0.7}, {"celsius": 1000, "log10_per_second": {"r²SCAN+rVV10": 4.1, "HSE06-D3(BJ)": 4.4, "rev-vdW-DF2": 3.9, "RPBE": 2.5}, "spread_in_decades": 0.5}]}, {"of": "From the path's start over the saddle. The molecule can desorb instead, so this doesn't rank gases by how readily they react.", "rates": [{"celsius": 400, "log10_per_second": {"r²SCAN+rVV10": 10.8, "HSE06-D3(BJ)": 10.6, "rev-vdW-DF2": 10.5, "RPBE": null}, "spread_in_decades": 0.3}, {"celsius": 600, "log10_per_second": {"r²SCAN+rVV10": 11.0, "HSE06-D3(BJ)": 10.8, "rev-vdW-DF2": 10.8, "RPBE": null}, "spread_in_decades": 0.2}, {"celsius": 800, "log10_per_second": {"r²SCAN+rVV10": 11.1, "HSE06-D3(BJ)": 11.0, "rev-vdW-DF2": 11.0, "RPBE": null}, "spread_in_decades": 0.1}, {"celsius": 1000, "log10_per_second": {"r²SCAN+rVV10": 11.2, "HSE06-D3(BJ)": 11.1, "rev-vdW-DF2": 11.1, "RPBE": null}, "spread_in_decades": 0.1}]}, {"of": "Backwards from the path's end over the saddle.", "rates": [{"celsius": 400, "log10_per_second": {"r²SCAN+rVV10": -2.8, "HSE06-D3(BJ)": -2.5, "rev-vdW-DF2": -1.0, "RPBE": -1.1}, "spread_in_decades": 1.8}, {"celsius": 600, "log10_per_second": {"r²SCAN+rVV10": 0.8, "HSE06-D3(BJ)": 1.0, "rev-vdW-DF2": 2.2, "RPBE": 2.1}, "spread_in_decades": 1.4}, {"celsius": 800, "log10_per_second": {"r²SCAN+rVV10": 3.1, "HSE06-D3(BJ)": 3.3, "rev-vdW-DF2": 4.2, "RPBE": 4.2}, "spread_in_decades": 1.1}, {"celsius": 1000, "log10_per_second": {"r²SCAN+rVV10": 4.7, "HSE06-D3(BJ)": 4.8, "rev-vdW-DF2": 5.6, "RPBE": 5.6}, "spread_in_decades": 0.9}]}]}, "notes": ["HSE06-D3(BJ)'s values are less sure, since the program warned of the surface before the step, the path's start, the saddle and the path's end (dispersion reference change).", "In rev-vdW-DF2 the atoms' moments differ much from r²SCAN+rVV10's in the path's end.", "In RPBE the atoms' moments differ much from r²SCAN+rVV10's in the path's end."], "states": {"about": "All of these are r²SCAN+rVV10's, unless a key names another method. An atom's number is its place in the cell, and a bonded neighbour is any atom within about 1.3 times the sum of the covalent radii, which at a saddle can be a mere contact. Energies count from the surface before the step, with any arriving gas far away. An imaginary wavenumber is from DFT's curvature along a direction that the optimiser's model gave, so its size is a lower limit. Stiff vibrations are the harmonic ones above 1300 cm⁻¹, of the atoms around the reacting bonds alone. Bader's charges are left out where their basins were doubtful, and on a slab with covalent bonds between like atoms, where their signs can mislead. Löwdin's are on another scale, and are too positive by the electrons that their orbitals miss, as their mean shows. Atoms' moments are Hirshfeld's. A slab's gap and edges are those of the whole thin slab at its k-points, surface states and underside included, so they aren't the material's own. Those points omit Γ, so they can overstate even the slab's gap, and serve only to compare states. Where a molecule has no bound empty level, its LUMO is a state of its box. The dipole is the whole cell's, and is positive where its positive end is on top.", "in_order": [{"state": "the surface before the step", "is": "a minimum", "bonded_neighbours_Å": {"Si23": "Si54 2.35, Si55 2.35, Si27 2.47", "Si24": "Si55 2.41, Si56 2.42, Si28 2.52"}, "loewdin_charges_e": {"Si23": 0.2, "Si24": -0.1, "mean of all atoms": 0.04}, "gap_eV": {"r²SCAN+rVV10": 0.39, "HSE06-D3(BJ)": 0.65}, "band_edges_from_the_vacuum_eV": {"r²SCAN+rVV10": {"highest_filled": -5.05, "lowest_empty": -4.66}, "HSE06-D3(BJ)": {"highest_filled": -5.15, "lowest_empty": -4.49}}, "dipole_e_Å": -0.39}, {"state": "the arriving gas", "is": "a molecule of SiH₄", "lengths_Å": {"Si269–H270": 1.48}, "stiff_vibrations_per_cm": [2237, 2242, 2243, 2244], "bonded_neighbours_Å": {"Si269": "H272 1.48, H271 1.48, H270 1.48, H273 1.48", "H270": "Si269 1.48"}, "loewdin_charges_e": {"Si269": 0.56, "H270": -0.08, "mean of all atoms": 0.05}, "homo_lumo_gap_eV": {"r²SCAN+rVV10": 8.81, "HSE06-D3(BJ)": 9.0}}, {"state": "the path's start", "is": "a minimum", "energy_eV": -0.44, "lengths_Å": {"Si269–Si24": 4.45, "H270–Si23": 1.82, "Si269–H270": 1.56}, "stiff_vibrations_per_cm": [1786, 2240, 2265, 2276], "bonded_neighbours_Å": {"Si23": "H270 1.82, Si55 2.37, Si54 2.38, Si27 2.50", "Si24": "Si55 2.41, Si56 2.43, Si28 2.53", "Si269": "H271 1.48, H273 1.48, H272 1.48, H270 1.56", "H270": "Si269 1.56, Si23 1.82"}, "loewdin_charges_e": {"Si23": 0.23, "Si24": -0.15, "Si269": 0.66, "H270": -0.08, "mean of all atoms": 0.04}, "gap_eV": {"r²SCAN+rVV10": 0.38, "HSE06-D3(BJ)": 0.66}, "dipole_e_Å": -0.11}, {"state": "the saddle", "is": "a saddle", "energy_eV": -0.29, "lengths_Å": {"Si269–Si24": 3.1, "H270–Si23": 1.82, "Si269–H270": 1.62}, "angles_deg": {"H270–Si269–Si24": 69, "Si269–H270–Si23": 164}, "imaginary_wavenumber_per_cm": 101, "stiff_vibrations_per_cm": [1475, 2177, 2221, 2250], "bonded_neighbours_Å": {"Si23": "H270 1.82, Si55 2.36, Si54 2.41, Si27 2.49", "Si24": "Si55 2.37, Si56 2.44, Si28 2.50", "Si269": "H273 1.48, H272 1.48, H271 1.49, H270 1.62", "H270": "Si269 1.62, Si23 1.82"}, "loewdin_charges_e": {"Si23": 0.2, "Si24": -0.08, "Si269": 0.55, "H270": -0.11, "mean of all atoms": 0.04}, "gap_eV": {"r²SCAN+rVV10": 0.4, "HSE06-D3(BJ)": 0.67}, "dipole_e_Å": -0.26}, {"state": "the path's end", "is": "a minimum", "energy_eV": -2.44, "lengths_Å": {"Si269–Si24": 2.34, "H270–Si23": 1.49, "Si269–H270": 3.84}, "stiff_vibrations_per_cm": [2156, 2198, 2208, 2216], "bonded_neighbours_Å": {"Si23": "H270 1.49, Si55 2.39, Si54 2.40, Si27 2.50", "Si24": "Si269 2.34, Si55 2.38, Si56 2.39, Si28 2.47", "Si269": "H271 1.48, H273 1.49, H272 1.49, Si24 2.34", "H270": "Si23 1.49"}, "loewdin_charges_e": {"Si23": 0.17, "Si24": 0.04, "Si269": 0.42, "H270": -0.04, "mean of all atoms": 0.04}, "moments_muB": {"cell": 0.0, "Si21": -0.32, "Si22": 0.24, "Si1": 0.14, "Si7": 0.13}, "gap_eV": {"r²SCAN+rVV10": 0.37, "HSE06-D3(BJ)": 0.62}, "dipole_e_Å": -0.26}]}, "structures": {"about": "Positions in Å of the reacting groups and the atoms that hold them, with the vacuum along +z. The slab is periodic in its plane, so two bonded atoms may be printed a cell apart. The minima and saddles are r²SCAN+rVV10's.", "the path's start": "Si23 7.70 10.67 13.40; Si24 11.47 10.41 14.03; Si27 7.74 13.17 13.57; Si28 11.48 12.90 13.62; Si54 5.65 9.82 12.54; Si55 9.71 9.81 12.49; Si56 13.33 9.81 12.57; Si269 7.74 8.72 15.77; H270 7.83 10.14 15.14; H271 6.30 8.45 15.92; H272 8.41 7.79 14.83; H273 8.45 8.84 17.06", "the saddle": "Si23 7.76 10.65 13.50; Si24 11.37 10.47 13.89; Si27 7.75 13.14 13.56; Si28 11.47 12.95 13.60; Si54 5.68 9.82 12.60; Si55 9.66 9.82 12.38; Si56 13.33 9.80 12.59; Si269 9.53 9.54 16.20; H270 8.67 10.27 15.03; H271 8.31 9.34 17.03; H272 10.00 8.21 15.77; H273 10.47 10.31 17.04", "the path's end": "Si23 7.68 10.56 13.72; Si24 11.50 10.53 13.72; Si27 7.74 13.06 13.58; Si28 11.47 13.00 13.57; Si54 5.72 9.85 12.54; Si55 9.59 9.80 12.49; Si56 13.43 9.81 12.51; Si269 11.46 9.77 15.94; H270 7.71 10.06 15.12; H271 10.28 10.37 16.62; H272 11.35 8.29 15.97; H273 12.70 10.19 16.65"}, "notes_on_the_results": {"doubts": ["Each slab's structure was made without spin, and wasn't made again where a single point found a lower state, to keep the steps buckled. ", "The single point of the path's end has a force of 0.21 eV/Å, where the run that made its structure had 0.02. That run had no spin, and the single point has moments."]}, "run_times": ["relaxations with the learned potential PET-MAD and D3(BJ) (268 atoms): 100 s on 8 vCPUs (AMD EPYC).", "r²SCAN+rVV10 relaxation in our DFT code, with the learned potential PET-MAD choosing the steps, 6 runs (268 to 273 atoms): 208 to 715 s each on 16 vCPUs (AMD EPYC).", "a run of our DFT code that needed more memory, 11 runs (268 to 273 atoms): 148 to 314 s each on 16 vCPUs (AMD EPYC).", "r²SCAN+rVV10 single point in our DFT code, with a search for lower electronic states, 9 runs (268 to 273 atoms): 359 to 1,343 s each on 32 vCPUs (AMD EPYC, Intel Xeon).", "search for the step's paths with the learned potential PET-MAD and D3(BJ) (273 atoms): 4,305 s on 16 vCPUs (Intel Xeon).", "r²SCAN+rVV10 relaxation of a molecule in our DFT code, with the learned potential PET-MAD choosing the steps (5 atoms): 19 s on 8 vCPUs (AMD EPYC).", "r²SCAN+rVV10 single point of a molecule in our DFT code, with a search for lower electronic states (5 atoms): 20 s on 8 vCPUs (AMD EPYC).", "r²SCAN+rVV10 search for saddles and their ends in our DFT code, with the learned potential PET-MAD choosing the steps (273 atoms): 2,417 s on 16 vCPUs (AMD EPYC).", "rev-vdW-DF2 single point of a molecule in our DFT code, with a search for lower electronic states (5 atoms): 10 s on 8 vCPUs (AMD EPYC).", "RPBE single point of a molecule in our DFT code, with a search for lower electronic states (5 atoms): 6 s on 8 vCPUs (AMD EPYC).", "HSE06-D3(BJ) single point of a molecule in our DFT code, with a search for lower electronic states (5 atoms): 15 s on 8 vCPUs (AMD EPYC).", "rev-vdW-DF2 single point in our DFT code, with a search for lower electronic states (268 atoms): 178 s on 32 vCPUs (AMD EPYC).", "RPBE single point in our DFT code, with a search for lower electronic states (268 atoms): 358 s on 16 vCPUs (AMD EPYC).", "HSE06-D3(BJ) single point in our DFT code, with a search for lower electronic states (268 atoms): 55 s on one H200.", "rev-vdW-DF2 single points on 3 structures in our DFT code, with a search for lower electronic states (273 atoms): 1,780 s on 32 vCPUs (AMD EPYC 9755).", "RPBE single points on 3 structures in our DFT code, with a search for lower electronic states (273 atoms): 2,861 s on 16 vCPUs (Intel Xeon).", "HSE06-D3(BJ) single points on 3 structures in our DFT code, with a search for lower electronic states (273 atoms): 6,587 s on 32 vCPUs (AMD EPYC).", "r²SCAN+rVV10 force constants by finite differences in our DFT code, 4 runs (268 to 273 atoms): 1,181 to 4,184 s each on 16 vCPUs (AMD EPYC, Intel Xeon).", "r²SCAN+rVV10 force constants by finite differences in our DFT code (5 atoms): 48 s on 8 vCPUs (AMD EPYC)."]}